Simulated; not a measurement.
{"formula": "Cd2Zn2Te3Se", "space_group": "C2", "property": "surface energy and band edges", "of": {"face": "(1 1 -1)", "terminations": ["ZnTe, with CdTe at 0.21 Å beneath it as cut", "Se, with CdZn at 0.10 Å beneath it as cut"]}, "method": {"name": "r²SCAN+rVV10 on a slab, with HSE06 for the band edges that are marked so", "program": "dft", "known_error": "In our tests on ten faces, ionisation energies were on average 0.4 eV off in HSE06 and 0.8 in r²SCAN, and up to 1.1 and 1.7 too low (MgO), and seven faces' affinities 0.3 and 0.4 eV off on average, and up to 0.9 and 1.2; the surface energy is untested."}, "notes": ["The cut breaks 3.7 Cd–Te (2.80 to 2.83 Å), 1.9 Zn–Se (2.46 Å) and 1.9 Zn–Te (2.63 Å) bonds per nm², for the two new faces together.", "The slab's two sides differ, so its energy and stress are their means, and any pair of numbers is in the order of the terminations.", "The slab is bare and stoichiometric. A learned potential (PET-OMat) chose its cut and starting positions, from which r²SCAN+rVV10 relaxed it, with its middle held. A reconstruction may have been missed.", "The remaining notes are on the crystal's structure and ground state.", "The gap in r²SCAN+rVV10 is typically 20 to 30% too narrow, by our tests.", "With spin–orbit coupling a gap in r²SCAN+rVV10 is usually too narrow, so it needn't be nearer the real one than the gap without."], "values": {"mean_surface_energy_J_per_m2": 0.42, "ionisation_energy_eV": [5.54, 5.5], "electron_affinity_eV": [4.22, 4.19], "ionisation_energy_hse06_eV": [5.79, 5.75], "electron_affinity_hse06_eV": [4.02, 3.98], "mean_tensile_surface_stress_averaged_over_directions_N_per_m": 0.3, "outer_atoms_move_out_from_slab_middle_A": [{"Te": 0.24, "Zn": -0.65}, {"Se": 0.09}]}, "structure": {"cell": {"a": 13.68, "b": 6.223, "c": 6.215, "beta": 116.54}, "sites": [["Cd", "4c", 0.1208, 0, 0.8609], ["Zn", "4c", 0.12, 0.4766, 0.3829], ["Te", "2a", 0, 0.711, 0], ["Te", "4c", 0.2501, 0.2364, 0.2751], ["Se", "2b", 0, 0.2624, 0.5]], "relaxed_in": "r²SCAN+rVV10", "starting_structure": "a calculated one from the Open Quantum Materials Database", "slab": {"atoms": 40, "thickness_A": 22.0, "surface_cell": {"a": 7.51, "b": 7.56, "gamma": 108.6}}}, "ground_state": {"method": "r²SCAN+rVV10", "program": "dft", "energy_above_hull_meV_per_atom": 23, "magnetic_order": "none"}, "notes_on_the_results": {"notes": ["The values leave out spin–orbit coupling, which takes the crystal's gap from 1.31 to 1.10 eV, and can move both band edges.", "Another cut of this face gives 0.42 J/m², as the mean of its two sides."]}, "run_times": {"this_property": ["The learned potential PET-OMat, first guess at the structure, which DFT may not use (8 atoms): 8 s on 4 vCPUs (Intel Xeon).", "The learned potential PET-OMat, screening and relaxations of candidate slabs, 3 runs (at most 128 atoms): from 43 s (1 face) to 4.4 min (15 faces) on 16 vCPUs, summing to 5.9 min.", "r²SCAN+rVV10 relaxation in a fixed cell, 2 runs (40 atoms, 3 k-points, cell with vacuum, 4 steps): 83 s to 2.4 min each on 4 vCPUs (Intel Xeon).", "r²SCAN+rVV10 single point, 5 runs: from 16 s (8 atoms, 54 k-points) to 1.8 min (40 atoms, 8 k-points, cell with vacuum) on 4 vCPUs, summing to 4.5 min.", "r²SCAN+rVV10 relaxation in a fixed cell, 6 runs (cell with vacuum): from 27 s (24 atoms, 9 k-points, 4 steps) to 60 s (64 atoms, 3 k-points, 5 steps) on 16 vCPUs (AMD EPYC), summing to 4.4 min.", "r²SCAN+rVV10 single point, 8 runs (cell with vacuum): from 17 s (24 atoms, 9 k-points) to 71 s (64 atoms, 8 k-points) on 16 vCPUs (AMD EPYC), summing to 5.1 min.", "r²SCAN+rVV10 single point, 4 runs (cell with vacuum): from 29 s (24 atoms, 4 k-points) to 44 s (40 atoms, 2 k-points) on 4 vCPUs (AMD EPYC), summing to 2.5 min.", "r²SCAN+rVV10 single point with band energies, 4 runs (cell with vacuum): from 74 s (40 atoms, 9 k-points, bands at 20 k-points) to 2.9 min (64 atoms, 8 k-points, bands at 14 k-points) on 16 vCPUs (AMD EPYC), summing to 8.2 min.", "r²SCAN+rVV10 single point with band energies, 2 runs (8 atoms, bands at 1 k-point): 11 s (32 k-points) and 16 s (75 k-points) on 4 vCPUs (AMD EPYC).", "HSE06 single point (8 atoms, 75 k-points): 28 s on 16 vCPUs (AMD EPYC).", "HSE06 single point, 4 runs (cell with vacuum): from 46 s (24 atoms, 4 k-points) to 82 s (40 atoms, 2 k-points) on 16 vCPUs (AMD EPYC), summing to 4.1 min.", "Together these used 8.3 vCPU-hours.", "These runs were for 4 cuts of its faces together."]}}